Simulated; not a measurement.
{"formula": "Ba3Sc2S6", "space_group": "I4/mmm", "property": "effective masses", "method": {"name": "r²SCAN+rVV10 without spin–orbit coupling or phonons, as the bare bands' conductivity masses, averaged over each edge's carriers at 300 K", "program": "The DFT code and BoltzTraP2 26.3.1", "known_error": "In our tests against HSE06 with spin–orbit coupling, r²SCAN's mean masses were 8% off for the electrons of 12 semiconductors and 13% off for the holes of nine, which were mostly too light."}, "notes": ["A carrier's mass is the harmonic mean over directions.", "The distance to the next band is the least at one k-point, among the states within 0.1 eV of the edge.", "Values are capped at 50 mₑ. A heavier mass is only rough, and the interpolation's noise can make it far too light.", "Coordinates of k are in the reciprocal axes of the conventional cell.", "The remaining notes are on the crystal's structure and ground state.", "The gap in r²SCAN+rVV10 is typically 20 to 30% too narrow, by our tests."], "caution": "The crystal's structure or ground state is in some doubt; see the notes after the results.", "values": {"electron_mass_mₑ": 0.99, "electron_masses_by_direction_mₑ": {"in the ab plane": 0.66, "along c": "over 50"}, "electron_density_of_states_mass_mₑ": 1.7, "effective_density_of_conduction_states_at_300_K_per_cm3": 5.7e+19, "conduction_bottom_at": "zone-boundary point k = (0.5, 0.5, 0)", "distance_to_the_next_conduction_band_eV": 1.39, "hole_mass_mₑ": 0.66, "hole_masses_by_direction_mₑ": {"in the ab plane": 0.44, "along c": "over 50"}, "hole_density_of_states_mass_mₑ": 1.3, "effective_density_of_valence_states_at_300_K_per_cm3": 3.8e+19, "valence_top_at": "zone-boundary point k = (0.5, 0.5, 0)", "distance_to_the_next_valence_band_eV": 0.14}, "structure": {"cell": {"a": 4.927, "c": 24.814}, "sites": [["Ba", "2a", 0, 0, 0], ["Ba", "4e", 0, 0, 0.1758], ["Sc", "4e", 0, 0, 0.3971], ["S", "4e", 0, 0, 0.301], ["S", "8g", 0, 0.5, 0.0826]], "relaxed_in": "r²SCAN+rVV10", "starting_structure": "a calculated one from the Alexandria database"}, "ground_state": {"method": "r²SCAN+rVV10", "program": "dft", "energy_above_hull_meV_per_atom": 55, "magnetic_order": "none"}, "notes_on_the_results": {"notes": ["Electrons, whose edge lies at the zone-boundary point k = (0.5, 0.5, 0): 0.66 mₑ in the ab plane and 200 along c, with a harmonic mean of 0.99. Their density-of-states mass, with all bands and valleys, is 1.73 mₑ. At the edge's own wavevector, the next band lies 1.65 eV higher. Among the states within 0.1 eV of the edge, that vertical distance falls to about 1.39 eV.", "Holes, whose edge lies at the zone-boundary point k = (0.5, 0.5, 0): 0.44 mₑ in the ab plane and over 100000 along c, with a harmonic mean of 0.66. Their density-of-states mass, with all bands and valleys, is 1.31 mₑ. At the edge's own wavevector, the next band lies 0.19 eV lower. Among the states within 0.1 eV of the edge, that vertical distance falls to about 0.14 eV.", "The remaining notes are on the crystal's structure and ground state.", "The crystal lies 55 meV per atom above another structure of this formula, one from our own calculations in space group R-3c."]}, "run_times": {"this_property": ["r²SCAN+rVV10 single point with band energies, 2 runs (11 atoms, 49 k-points): 7 s (bands at 2 k-points) and 10 s (bands at 30 k-points) on 4 vCPUs (Intel Xeon).", "r²SCAN+rVV10 single point with band energies, 4 runs (11 atoms, 49 k-points): from 7 s (bands at 87 k-points) to 20 s (bands at 320 k-points) on 16 vCPUs (AMD EPYC), summing to 46 s.", "BoltzTraP2, band interpolation and Boltzmann transport (11 atoms, 3 bands, 184 irreducible k-points): 3 s on 4 vCPUs (AMD EPYC).", "Together these used 14 vCPU-minutes."]}}